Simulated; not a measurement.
{"formula": "KLaCdO3", "space_group": "P2_1/m", "property": "band gap", "method": {"name": "HSE06, without phonons or spin–orbit coupling, but for the values that name the coupling", "program": "dft", "known_error": "In our tests on 31 oxides and halides of Zn, Cd, Ga, In, Ge, Sn or Sb, HSE06's gap was nearly always narrower than the measured one, by 0.55 eV on average."}, "notes": ["Coordinates of k are in the reciprocal axes of the conventional cell."], "structure": {"cell": {"a": 6.272, "b": 3.611, "c": 8.519, "beta": 91.3}, "sites": [["K", "2e", 0.0782, 0.25, 0.1668], ["La", "2e", 0.4213, 0.25, 0.8125], ["Cd", "2e", 0.7684, 0.25, 0.5058], ["O", "2e", 0.1018, 0.25, 0.6418], ["O", "2e", 0.4261, 0.25, 0.3473], ["O", "2e", 0.6946, 0.25, 0.0228]], "relaxed_in": "r²SCAN", "starting_structure": "a calculated one from the Alexandria database"}, "values": {"band_gap_eV": 3.73, "gap_type": "indirect", "valence_top_at": "zone-boundary point k = (0, 0, 0.5)", "conduction_bottom_at": "Γ", "least_direct_gap_eV": 3.87, "least_direct_gap_at": "Γ", "band_gap_with_spin_orbit_eV": 3.72}, "ground_state": {"method": "r²SCAN", "program": "dft", "energy_above_hull_meV_per_atom": 54, "band_gap_eV": 2.83, "magnetic_order": "none"}, "notes_on_the_results": {"notes": ["The gap with spin–orbit coupling is HSE06's, less the 0.01 eV that the coupling takes from the gap in r²SCAN on this structure."]}, "run_times": {"this_property": ["HSE06 single point with band energies (12 atoms, 72 k-points, bands at 5 k-points): 31 s on 16 vCPUs (Intel Xeon).", "r²SCAN+SOC single point with band energies (12 atoms, 48 k-points, with a search for the band edges over many further k-points): 20 s on 16 vCPUs (Intel Xeon).", "Together these used 14 vCPU-minutes.", "Of these, the runs added for a study of the band edges with spin–orbit coupling (methods run: r²SCAN+SOC) used 5.3 vCPU-minutes.", "A calculation may also rest on runs that weren't added for it."]}}